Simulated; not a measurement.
{"material": "amorphous Ca₀.₆Hf₀.₄O₁.₄ on InAs", "family": "amorphous insulators on silicon, germanium and other cubic channels", "design": {"channel": "InAs", "host": "Ca", "guest": "Hf", "share": 0.4, "nitrogen": 0}, "what": "one cell of amorphous Ca₀.₆Hf₀.₄O₁.₄", "formula": "Ca27Hf18O63", "method": "Quenched from the melt with the learned potential PET-MAD, which also gave the vibrations, and relaxed with its cell in r²SCAN (our DFT code). The gap with vibrations is from one snapshot, so its difference from the gap at rest is noisy. A gap is at Γ. It passes over one filled level for every 20 anions, and up to as many empty ones that are spread over fewer than ten atoms. The optical permittivity is from r²SCAN in VASP.", "check_against_measurements": {"summary": "This method failed its check, against internal photoemission from one group on 12 channels and photoemission from seven groups on silicon. Between channels, a change in the insulator's conduction edge over the channel's valence edge was 0.68 eV off (root mean square), where 0.5 was allowed and predicting no change gives 0.70. A change of insulator was 0.69 eV off for electrons, against 0.64, and 0.87 for holes, against 0.92. Without silica, both were about twice as far off as predicting no change. Against internal photoemission, the conduction edges of insulators other than silica lay 0.5 eV too low on silicon, on average, and 0.5 eV too high on germanium. Barriers for holes were 0.7 eV too high on average, and Al₂O₃'s and HfO₂'s on silicon 0.9 to 2.3 eV too high. Nine of the alloy channels weren't compared, SiGe among them. The channel's gap, which the barrier for electrons subtracts, is unchecked, as are the density, the permittivity and the bonds.", "properties": {}}, "caveats": ["By our own rule, a cell is partly crystallised if its cations' strongest Bragg peak is over half a perfect crystal's. Glassy ones have 0.15 to 0.4 of it, and some lie between.", "The hybrid's gaps of these glasses can miss those of real films by about 2 eV either way. Silica's is 9.9 eV against a measured 8.9 (Afanas'ev and Stesmans, 2000)."], "quench_ps": 13.8, "partly_crystallised": false, "density_g_cm3": 5.541, "optical_permittivity_zz": 3.505, "gap_ev": {"r2scan": 4.034, "hse06": 5.013, "dielectric_dependent_pbe0": 6.067, "dielectric_dependent_pbe0_with_vibrations": 5.909}, "cations": {"Ca": {"anions_around": 5.444, "median_bond_angstrom": 2.348}, "Hf": {"anions_around": 5.722, "median_bond_angstrom": 2.07}}, "largest_force_left_ev_angstrom": 0.028, "structure_from_learned_potential": {"lattice_angstrom": [[11.691, 0.0, 0.0], [0.0, 11.691, 0.0], [0.0, 0.0, 11.691]], "sites_fractional": [["O", 0.9671, 0.2817, 0.7474], ["Ca", 0.3428, 0.5313, 0.828], ["O", 0.2894, 0.8868, 0.0532], ["O", 0.2399, 0.599, 0.4774], ["Ca", 0.8044, 0.0433, 0.0227], ["Ca", 0.2984, 0.3098, 0.9949], ["O", 0.397, 0.1523, 0.0709], ["Hf", 0.6617, 0.0928, 0.7387], ["Ca", 0.8193, 0.3737, 0.625], ["O", 0.6472, 0.6823, 0.8144], ["O", 0.5599, 0.6867, 0.0723], ["Hf", 0.3395, 0.5288, 0.3567], ["Ca", 0.839, 0.2804, 0.8909], ["O", 0.651, 0.2414, 0.9656], ["O", 0.401, 0.8132, 0.8637], ["O", 0.0924, 0.9262, 0.2027], ["Ca", 0.6942, 0.2809, 0.1493], ["Ca", 0.338, 0.1164, 0.7405], ["O", 0.2186, 0.2486, 0.8293], ["O", 0.8744, 0.0937, 0.3642], ["O", 0.6944, 0.2627, 0.7288], ["O", 0.0299, 0.9766, 0.7063], ["O", 0.9583, 0.2997, 0.5122], ["O", 0.7222, 0.3194, 0.4538], ["O", 0.3455, 0.6397, 0.0192], ["Ca", 0.0829, 0.6093, 0.6268], ["Hf", 0.0987, 0.3692, 0.8089], ["O", 0.02, 0.7856, 0.5195], ["O", 0.9878, 0.3824, 0.9596], ["O", 0.4856, 0.0056, 0.4414], ["O", 0.8411, 0.766, 0.6759], ["O", 0.7585, 0.5548, 0.6064], ["O", 0.7026, 0.8546, 0.4066], ["Ca", 0.6016, 0.7331, 0.268], ["Hf", 0.5234, 0.7784, 0.7557], ["Hf", 0.5851, 0.3557, 0.8397], ["Hf", 0.5394, 0.1076, 0.9965], ["O", 0.1747, 0.7579, 0.7024], ["O", 0.7463, 0.6077, 0.3201], ["O", 0.3267, 0.4463, 0.1603], ["Hf", 0.804, 0.6285, 0.7553], ["O", 0.6476, 0.085, 0.1396], ["Ca", 0.5619, 0.5523, 0.6113], ["Hf", 0.2065, 0.5708, 0.1054], ["O", 0.2881, 0.0715, 0.3085], ["O", 0.1343, 0.0611, 0.5099], ["O", 0.4656, 0.4799, 0.4672], ["O", 0.1858, 0.4514, 0.6864], ["Hf", 0.9841, 0.5624, 0.957], ["Ca", 0.999, 0.1421, 0.6235], ["O", 0.1762, 0.486, 0.9379], ["Hf", 0.6041, 0.9224, 0.5267], ["Ca", 0.9093, 0.8843, 0.8138], ["Ca", 0.3344, 0.7435, 0.5701], ["O", 0.8408, 0.8919, 0.1243], ["O", 0.9762, 0.5577, 0.4134], ["Ca", 0.3244, 0.2589, 0.2502], ["Hf", 0.4753, 0.5319, 0.0994], ["O", 0.4249, 0.645, 0.7078], ["Ca", 0.5596, 0.2143, 0.4818], ["O", 0.2429, 0.8642, 0.4416], ["O", 0.5872, 0.9352, 0.708], ["Ca", 0.1737, 0.0388, 0.0554], ["Hf", 0.1251, 0.8918, 0.6006], ["O", 0.8805, 0.2081, 0.0761], ["O", 0.719, 0.4609, 0.8501], ["O", 0.5334, 0.7706, 0.5702], ["Ca", 0.7111, 0.5993, 0.9993], ["Ca", 0.0882, 0.404, 0.4109], ["O", 0.6809, 0.0771, 0.5687], ["O", 0.0326, 0.2578, 0.296], ["Ca", 0.6203, 0.4496, 0.3351], ["O", 0.5118, 0.1462, 0.8227], ["O", 0.5545, 0.942, 0.9744], ["O", 0.4802, 0.4032, 0.7146], ["Ca", 0.8356, 0.7075, 0.4859], ["Ca", 0.7647, 0.9769, 0.2744], ["Hf", 0.308, 0.0372, 0.4814], ["Ca", 0.0716, 0.071, 0.3293], ["Ca", 0.2815, 0.8642, 0.2499], ["Ca", 0.3347, 0.3757, 0.5812], ["O", 0.1534, 0.2295, 0.098], ["O", 0.3684, 0.182, 0.5615], ["O", 0.271, 0.3764, 0.3876], ["Hf", 0.994, 0.8266, 0.1082], ["Ca", 0.2046, 0.8008, 0.8947], ["O", 0.0431, 0.9142, 0.9641], ["O", 0.0913, 0.6847, 0.0256], ["Ca", 0.1053, 0.71, 0.3716], ["O", 0.8743, 0.6924, 0.9104], ["O", 0.8481, 0.3765, 0.2487], ["O", 0.9673, 0.5349, 0.779], ["O", 0.5231, 0.2507, 0.2974], ["Ca", 0.4834, 0.0584, 0.2507], ["Hf", 0.448, 0.8206, 0.0347], ["O", 0.8705, 0.5454, 0.0814], ["O", 0.4604, 0.4252, 0.9504], ["O", 0.7932, 0.051, 0.8327], ["Hf", 0.0084, 0.3121, 0.1304], ["O", 0.4814, 0.5832, 0.2684], ["O", 0.6236, 0.4576, 0.1264], ["Hf", 0.8664, 0.2601, 0.3793], ["Hf", 0.8938, 0.5553, 0.2562], ["O", 0.472, 0.8669, 0.2047], ["O", 0.3, 0.9556, 0.6385], ["O", 0.2475, 0.655, 0.2484], ["O", 0.0706, 0.4766, 0.1764], ["O", 0.969, 0.7098, 0.2348]]}, "structure_after_r2scan": {"lattice_angstrom": [[11.631, 0.075, -0.137], [0.075, 11.445, 0.069], [-0.137, 0.069, 11.94]], "sites_fractional": [["O", 0.964, 0.2779, 0.7487], ["Ca", 0.3391, 0.5298, 0.8225], ["O", 0.2779, 0.8971, 0.0442], ["O", 0.2397, 0.5894, 0.4766], ["Ca", 0.814, 0.0304, 0.0218], ["Ca", 0.3001, 0.3083, 0.9951], ["O", 0.4094, 0.16, 0.0791], ["Hf", 0.657, 0.0951, 0.7395], ["Ca", 0.8186, 0.3669, 0.6219], ["O", 0.6465, 0.6908, 0.8099], ["O", 0.5567, 0.6903, 0.0691], ["Hf", 0.3429, 0.5281, 0.3559], ["Ca", 0.8396, 0.2746, 0.8903], ["O", 0.6589, 0.2439, 0.9665], ["O", 0.395, 0.8229, 0.8633], ["O", 0.0858, 0.9316, 0.1971], ["Ca", 0.7044, 0.2809, 0.1457], ["Ca", 0.3417, 0.1041, 0.7446], ["O", 0.213, 0.2373, 0.8383], ["O", 0.883, 0.0948, 0.3629], ["O", 0.6879, 0.2669, 0.7249], ["O", 0.0428, 0.9694, 0.714], ["O", 0.9637, 0.2949, 0.5164], ["O", 0.7288, 0.3173, 0.4497], ["O", 0.34, 0.6504, 0.0182], ["Ca", 0.0799, 0.6057, 0.6298], ["Hf", 0.0961, 0.3663, 0.811], ["O", 0.022, 0.7795, 0.5233], ["O", 0.9868, 0.3775, 0.9598], ["O", 0.4912, 0.007, 0.4433], ["O", 0.8344, 0.7682, 0.6712], ["O", 0.7598, 0.5522, 0.607], ["O", 0.7014, 0.8531, 0.4071], ["Ca", 0.6047, 0.7366, 0.2592], ["Hf", 0.5154, 0.7862, 0.7561], ["Hf", 0.5815, 0.3558, 0.84], ["Hf", 0.5459, 0.1112, 0.0012], ["O", 0.1799, 0.7487, 0.7024], ["O", 0.748, 0.6077, 0.3178], ["O", 0.3266, 0.4457, 0.1528], ["Hf", 0.8029, 0.6275, 0.7543], ["O", 0.6527, 0.0848, 0.1424], ["Ca", 0.5627, 0.5572, 0.6168], ["Hf", 0.207, 0.5751, 0.1046], ["O", 0.2896, 0.0715, 0.3152], ["O", 0.1377, 0.0602, 0.5152], ["O", 0.4704, 0.4856, 0.4693], ["O", 0.1824, 0.4389, 0.6835], ["Hf", 0.9829, 0.5604, 0.9605], ["Ca", 0.002, 0.1376, 0.6286], ["O", 0.1753, 0.488, 0.9335], ["Hf", 0.61, 0.9206, 0.5298], ["Ca", 0.9051, 0.8853, 0.8082], ["Ca", 0.3384, 0.738, 0.5632], ["O", 0.8278, 0.8773, 0.1349], ["O", 0.9778, 0.5484, 0.4081], ["Ca", 0.319, 0.2576, 0.2454], ["Hf", 0.4761, 0.533, 0.0976], ["O", 0.4211, 0.6494, 0.7104], ["Ca", 0.5637, 0.2144, 0.4822], ["O", 0.2409, 0.8618, 0.4373], ["O", 0.5663, 0.9479, 0.7046], ["Ca", 0.1471, 0.0437, 0.0406], ["Hf", 0.13, 0.8868, 0.6018], ["O", 0.8902, 0.1993, 0.0767], ["O", 0.7162, 0.4643, 0.8484], ["O", 0.5382, 0.7684, 0.5754], ["Ca", 0.7079, 0.6085, 0.9915], ["Ca", 0.0995, 0.4002, 0.4327], ["O", 0.691, 0.0729, 0.5759], ["O", 0.0424, 0.2656, 0.3008], ["Ca", 0.6202, 0.4476, 0.3338], ["O", 0.5109, 0.1588, 0.8294], ["O", 0.5543, 0.9434, 0.9737], ["O", 0.4738, 0.4089, 0.7176], ["Ca", 0.8334, 0.7018, 0.4851], ["Ca", 0.7692, 0.9764, 0.2784], ["Hf", 0.3126, 0.0351, 0.4838], ["Ca", 0.079, 0.0709, 0.3314], ["Ca", 0.2767, 0.871, 0.2442], ["Ca", 0.3395, 0.3764, 0.5809], ["O", 0.1585, 0.2293, 0.1041], ["O", 0.3719, 0.178, 0.5691], ["O", 0.2788, 0.3732, 0.3842], ["Hf", 0.9861, 0.8245, 0.111], ["Ca", 0.2068, 0.7932, 0.8914], ["O", 0.0004, 0.9326, 0.9733], ["O", 0.0873, 0.692, 0.0233], ["Ca", 0.1072, 0.7082, 0.3752], ["O", 0.873, 0.6938, 0.9043], ["O", 0.8526, 0.3741, 0.2429], ["O", 0.9689, 0.534, 0.7812], ["O", 0.5228, 0.2535, 0.3041], ["Ca", 0.4877, 0.0625, 0.2526], ["Hf", 0.4404, 0.8267, 0.0327], ["O", 0.8666, 0.5554, 0.0804], ["O", 0.4603, 0.4288, 0.949], ["O", 0.7885, 0.0506, 0.8338], ["Hf", 0.0113, 0.311, 0.1327], ["O", 0.4813, 0.5834, 0.2642], ["O", 0.6245, 0.458, 0.1273], ["Hf", 0.8757, 0.2631, 0.3792], ["Hf", 0.8936, 0.5554, 0.2534], ["O", 0.4653, 0.8709, 0.1989], ["O", 0.3081, 0.9418, 0.6337], ["O", 0.245, 0.6554, 0.2483], ["O", 0.067, 0.482, 0.156], ["O", 0.9742, 0.7092, 0.2392]]}, "run_times": ["r²SCAN and HSE06 on the channel's crystal in our DFT code (8 atoms): 52 s on 16 vCPUs (AMD EPYC).", "melt, quench and vibrations of the glass with PET-MAD, 6 runs (108 atoms): 1,564 to 2,542 s each on 4 vCPUs (AMD EPYC).", "r²SCAN relaxation of the glass in our DFT code, 6 runs (108 atoms): 190 to 633 s each on 16 vCPUs (AMD EPYC, Intel Xeon).", "levels of the glass in our DFT code, once with HSE06 and twice with dielectric-dependent PBE0, 6 runs (108 atoms): 453 to 905 s each on 16 vCPUs (AMD EPYC, Intel Xeon).", "melt and quench of the insulator on the channel with PET-MAD, 10 runs (256 atoms): 740 to 1,369 s each on 16 vCPUs (AMD EPYC, Intel Xeon).", "r²SCAN relaxation of the stack in our DFT code, 10 runs (256 atoms): 409 to 1,221 s each on 16 vCPUs (AMD EPYC, Intel Xeon)."]}